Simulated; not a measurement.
{"formula": "K3CePm2Se6", "space_group": "C2/m", "property": "relaxed structure and formation energy", "method": {"name": "r²SCAN+rVV10", "program": "our DFT code", "known_error": "On compounds with a large volume per atom in our tests, it missed measured formation enthalpies by 0.06 eV per atom and volumes by 1.7% on average. Its competing phases and elements may have used any of our builds. Put on one zero, their energies agreed within 0.13 meV per atom in nine of ten, but about one magnetic run in fifty ended in another state."}, "notes": ["A learned potential took the relaxation's first steps, and DFT finished it. No distortion of lower symmetry was looked for, except any that an order of spins or orbitals brings, so the crystal may be unstable against one.", "The hull is built from a list of measured and predicted phases of these elements, in the same method. Most of those were relaxed by a learned potential and then loosely by DFT, which in a few left the potential's cell as it was.", "The density takes Pm's mass number as 145.", "A label such as K1 counts that element's sites, in the structure's order.", "The formation energy is relative to bcc K, fcc Ce, double hcp Pm and trigonal Se.", "Our list of phases has no other structure of this formula, so none was compared.", "Pm is calculated as trivalent, with its 4f electrons held in the core, so their moment and levels are left out. Its PAW file is pslibrary's, regenerated with an added f projector that was set by agreement with VASP.", "Holding 4f in the core leaves false steps in formation energy from one lanthanide to the next. The energy above the hull mostly cancels these steps. r²SCAN leaves the 4f electron of trivalent Ce at the Fermi level, which can make an insulator a metal. A partly filled 4f shell has several states in r²SCAN, and a calculation can end in one that is up to 0.1 eV per atom above the lowest. A frozen 4f shell overstates the lanthanides' contraction. In our r²SCAN tests against measured cells, insulators' volumes were typically 2% too large with Pr or Nd and 1 to 2% too small with Dy to Tm, against 0.5% too large with Y, La or Lu.", "Promethium has no stable isotope, so this crystal is radioactive.", "r²SCAN+rVV10 can choose the wrong magnetic order, or give one to a crystal that really has none.", "The moment on Ce is the spin alone, without the orbital moment, which opposes the spin and is usually larger."], "caution": "Some of these results are doubtful; see the notes after them.", "values": {"formation_energy_eV_per_atom": -2.038, "energy_above_hull_meV_per_atom": 0, "band_gap_eV": 0.86, "gap_is_direct": true, "least_direct_gap_eV": 0.86, "density_g_per_cm3": 4.65, "volume_Å3_per_atom": 30.39, "magnetic_order_without_the_4f_moments_of_Pm": "ferromagnetic", "kind_of_order_is_decided_in_this_method": false, "net_moment_without_the_4f_moments_of_Pm_μB_per_formula_unit": 1.0, "dimensions_of_bonding": 3, "is_polar": false, "nearest_neighbours_Å": {"Pm–Se": 2.95, "Ce–Se": 2.98, "K–Se": 3.28}, "neighbours": {"K1": "6 Se (2 at 3.28 and 4 at 3.31 Å) [KSe₆ octahedron, angles 81 to 99°]", "K2": "6 Se (2 at 3.29, 2 at 3.30 and 2 at 3.31 Å) [KSe₆ octahedron, angles 81 to 99°]", "Ce": "6 Se at 2.98 Å [CeSe₆ octahedron, angles 86 to 94°]", "Pm": "6 Se (2 at 2.95 and 4 at 2.96 Å) [PmSe₆ octahedron, angles 86 to 93°]", "Se1": "2 Pm at 2.96 Å, 1 Ce at 2.98 Å and 3 K (1 at 3.28 and 2 at 3.30 Å)", "Se2": "2 Pm at 2.95 and 2.96 Å, 1 Ce at 2.98 Å and 3 K (1 at 3.29 and 2 at 3.31 Å)"}, "lowest_mixture_of_other_formulas": [{"formula": "KPmSe2", "space_group": "R-3m", "share_of_atoms": 0.667, "formation_energy_eV_per_atom": -2.043, "structure_is_by_analogy": true}, {"formula": "KCeSe2", "space_group": "R-3m", "share_of_atoms": 0.333, "formation_energy_eV_per_atom": -2.028, "structure_is_by_analogy": true}], "energy_above_that_mixture_meV_per_atom": 0}, "structure": {"cell": {"a": 7.466, "b": 12.931, "c": 7.955, "beta": 108.23}, "sites": [["K", "2a", 0, 0, 0], ["K", "4g", 0, 0.3339, 0], ["Ce", "2d", 0, 0.5, 0.5], ["Pm", "4h", 0, 0.1667, 0.5], ["Se", "4i", 0.2346, 0, 0.7132], ["Se", "8j", 0.2393, 0.3318, 0.7133]], "relaxed_in": "r²SCAN+rVV10", "before_relaxation": {"source": "a calculated one from the Alexandria database", "space_group": "C2/m", "cell": {"a": 7.523, "b": 13.032, "c": 8.087, "beta": 108.06}, "sites": [["K", "2a", 0, 0, 0], ["K", "4g", 0, 0.3333, 0], ["Ce", "2d", 0, 0.5, 0.5], ["Pm", "4h", 0, 0.1666, 0.5], ["Se", "4i", 0.2347, 0, 0.7097], ["Se", "8j", 0.2374, 0.3324, 0.7095]]}}, "notes_on_the_results": {"notes": ["Through its 6 Se, Ce shares edges with 6 Pm. Through its 6 Se, Pm shares edges with 3 Ce and 3 Pm. That count leaves out K.", "The magnetic order is undecided, since the lowest states are too close to rank with confidence.", "The magnetic order is in doubt, since the runs that ranked the orders may have filled the orbitals differently.", "The band gap is direct, at the zone-boundary point k = (0, 1, 0). Both edges of the gap belong to the majority spin. The valence bands are as high at Γ, to within 0.01 eV. Here k is in the reciprocal axes of the conventional cell.", "Beside the open 4f shell of trivalent Ce, the gap in r²SCAN+rVV10 usually opens at the 4f levels, and one of this size was typically a third of HSE06's in our tests."]}, "run_times": {"relaxation_and_ground_state": ["The learned potential PET-OMat, first guess at the structure, which DFT may not use (12 atoms): 6 s on 4 vCPUs (Intel Xeon).", "Our DFT code, r²SCAN+rVV10 single point, 2 runs (12 atoms, spin-polarised): 79 s (36 k-points, light settings) and 2.3 min (3×3×3 k-mesh) on 4 vCPUs (Intel Xeon).", "Our DFT code, r²SCAN+rVV10 single point, 7 runs (spin-polarised): from 42 s to 2.5 min (both of those: 12 atoms, 40 k-points, light settings) on 16 vCPUs (Intel Xeon), summing to 9.0 min.", "Our DFT code, r²SCAN+rVV10 single point (24 atoms, 75 k-points, spin-polarised): 4.5 min on 32 vCPUs (Intel Xeon).", "Our DFT code, r²SCAN+rVV10 relaxation (12 atoms, 60 k-points, spin-polarised, 6 steps): 1.8 min on 16 vCPUs (Intel Xeon).", "Our DFT code, r²SCAN+rVV10 single point (12 atoms, 36 k-points, light settings): 13 s on 4 vCPUs (Intel Xeon).", "Our DFT code, r²SCAN+rVV10 single point, 3 runs (24 atoms, spin-polarised): from 34 s (18 k-points, light settings) to 88 s (75 k-points) on 16 vCPUs (Intel Xeon), summing to 2.7 min.", "Our DFT code, r²SCAN+rVV10 single point with band energies, 3 runs (12 atoms, 108 k-points, spin-polarised): from 49 s (bands at 19 k-points) to 94 s (bands at 137 k-points) on 16 vCPUs (Intel Xeon), summing to 3.5 min.", "Together these used 7.2 vCPU-hours."]}}